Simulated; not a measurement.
{"formula": "AlAs", "space_group": "F-43m", "property": "sound speeds, the Debye temperature, and rough estimates of the thermal conductivity", "method": {"name": "Christoffel's equation for sound, starting from the crystal as relaxed in revTPSS", "program": "VASP 6.6.1", "run_in": "revTPSS", "by_quantity": ["Debye temperature, longitudinal speed of sound, transverse speed of sound: revTPSS, from the elastic constants"], "in_general": "The elastic constants, from strained cells in the ground state's own method, give the speeds and the Debye temperature. Cahill's model gives the conductivity of a glass, and Slack's formula a rough one for the crystal, with no scattering calculated and the anharmonicity guessed from Poisson's ratio. In our test on 51 measured crystals, with r²SCAN's elastic constants, Slack's was typically off by a factor of 2.6, either way. The ground state's own program gives the stresses. Our own scripts fit the elastic constants to them, and apply the published formulas."}, "structure": {"cell": {"a": 5.673}, "sites": [["Al", "4a", 0, 0, 0], ["As", "4c", 0.25, 0.25, 0.25]], "relaxed_in": "revTPSS", "starting_structure": "a measured one from the Crystallography Open Database"}, "values": {"longitudinal_sound_speed_of_a_polycrystal_in_km/s": 5.83, "shear_sound_speed_of_a_polycrystal_in_km/s": 3.34, "Debye_mean_of_the_sound_speeds_in_km/s": 3.68, "highest_sound_speed_in_any_direction_in_km/s": 6.21, "lowest_sound_speed_in_any_direction_in_km/s": 2.73, "acoustic_impedance_of_a_polycrystal_in_MRayl": 21.6, "Debye_temperature_from_the_elastic_constants_in_K": 386, "least_lattice_thermal_conductivity_at_300_K_by_Cahill's_model_in_W/(m_K)": 0.78, "lattice_thermal_conductivity_at_300_K_by_Slack's_formula_in_W/(m_K)": 23.7}, "notes_on_the_results": {"notes": ["Sound, from the elastic constants by VASP's revTPSS: in a polycrystal 5.83 km/s lengthwise and 3.34 in shear, from a bulk modulus of 71.1 GPa, a shear modulus of 41.3 GPa and a density of 3.71 g/cm³. Its acoustic impedance is 21.6 MRayl.", "The three waves' speeds in km/s are 5.40, 3.82 and 3.82 along a. Over all directions they range from 2.73 to 6.21.", "Debye temperature: 386 K, from a mean speed of 3.68 km/s, which is over the single crystal's directions and weights the slowest waves most.", "Cahill's model gives 0.78 W/(m K) at 300 K for the conductivity that its lattice would have as a glass, which is roughly the least that it could have.", "Slack's formula gives 24 W/(m K) at 300 K, for 2 atoms in the primitive cell and a Grüneisen parameter of 1.53, which is only guessed from Poisson's ratio, 0.26. No scattering of phonons was calculated."]}, "run_times": {"this_calculation": ["The learned potential PET-OMat, finite-difference Hessian to precondition DFT's relaxation, 2 runs (2 atoms): 9 to 10 s each on 4 vCPUs (AMD EPYC).", "VASP, revTPSS relaxation in a fixed cell for the elastic constants, 2 runs (2 atoms, 7×7×7 k-mesh, 3 steps): 58 to 60 s each on 4 vCPUs.", "Together these used 9.1 vCPU-minutes."]}}